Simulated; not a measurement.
{"series": "on β-Si₃N₄(0001) with 6.0 NH₂ and 6.0 NH per nm²: first HfCl₄ binds at N–H and loses Cl as HCl; then NH₃ replaces the grafted group's Cl with NH₂, releasing HCl (three times); and in this step a precursor of Si binds at the grafted group's N–H and loses Cl as HCl", "what_changes": "the rest of the precursor", "about": "These values are gathered from the members' own records, and the series may have further members that aren't given here. A pair of members is compared in the methods that have both. The methods disagree on it if two put it in opposite orders, each by more than any stated margin, and it's otherwise too close to tell if one is within that margin. Signs are counted likewise. A percentage is null where the mean size is within the margin. Agreement between methods doesn't show that they're right.", "quantities": [{"quantity": "the largest rise on the whole way from the reactants to the products, any desorption included, in eV", "methods_and_checks": ["Plane-wave PAW DFT on slabs in the DFT code, with no zero-point terms. A learned potential proposed the structures, r²SCAN+rVV10 converged them, and any other method is a single point on those. This sort of step missed our check against measurements. Against 4 measured apparent activation energies, of silanes with silica's OH and of water with Al–CH₃, with zero-point terms added, r²SCAN+rVV10 was off by 0.27 eV on average (31% of their mean size), and too low in 2. On the same structures the error was 0.26 eV (30%) in HSE06-D3(BJ), 0.28 eV (33%) in rev-vdW-DF2, 0.48 eV (56%) in RPBE. Of 5 differences over 0.3 eV between those cases, r²SCAN+rVV10 had the right sign in 3, and was off by 0.45 eV (55%) on average. One reference was measured in supercritical CO₂, and one is our slope through two measured rates. No barrier of a metal precursor, or on a nitride, was checked. As a rough test of energies, one molecule's ligand exchanges in r²SCAN+rVV10 released this share of a whole cycle's measured heat, which includes the film's condensation: 72% for Al₂O₃. RPBE has no dispersion term, so can put a state that dispersion binds, as it does a large adsorbed molecule, far too high. The methods' agreement is therefore also counted without it."], "members": [{"member": "SiH₂Cl₂", "note": "Its own record lists a doubt. It counts from a metastable form of the surface, which other members may not. Its largest rise ends at a product far above its lowest. In such a lowest product the bridging N usually keeps both its H atoms, and the graft can gain a further bond to the surface, which the value includes.", "r²SCAN+rVV10": 1.64, "HSE06-D3(BJ)": 1.68, "rev-vdW-DF2": 1.54, "RPBE": 1.04, "ωB97M-V": 1.56}, {"member": "Si₂Cl₆", "note": "Its own record lists a doubt. It counts from a metastable form of the surface, which other members may not. Its largest rise ends at a product far above its lowest. In such a lowest product the bridging N usually keeps both its H atoms, and the graft can gain a further bond to the surface, which the value includes.", "r²SCAN+rVV10": 1.22, "HSE06-D3(BJ)": 1.23, "rev-vdW-DF2": 1.08, "RPBE": 0.67, "ωB97M-V": 1.2}], "agreement": {"margin": 0.03, "all methods but RPBE": {"on_each_member's_sign": {"agree": 2, "disagree": 0}, "on_each_pair's_order": {"agree": 1, "disagree": 0}}, "all methods": {"on_each_member's_sign": {"agree": 2, "disagree": 0}, "on_each_pair's_order": {"agree": 1, "disagree": 0}}, "HSE06-D3(BJ) against r²SCAN+rVV10": {"on_each_member's_sign": {"agree": 2, "disagree": 0}, "on_each_pair's_order": {"agree": 1, "disagree": 0}, "mean_difference": 0.025, "mean_absolute_difference_as_percent_of_the_mean_size": 1.7, "mean_absolute_difference_in_changes_between_members_as_percent_of_their_mean_size": 7.1}, "rev-vdW-DF2 against r²SCAN+rVV10": {"on_each_member's_sign": {"agree": 2, "disagree": 0}, "on_each_pair's_order": {"agree": 1, "disagree": 0}, "mean_difference": -0.12, "mean_absolute_difference_as_percent_of_the_mean_size": 8.4, "mean_absolute_difference_in_changes_between_members_as_percent_of_their_mean_size": 9.5}, "ωB97M-V against r²SCAN+rVV10": {"on_each_member's_sign": {"agree": 2, "disagree": 0}, "on_each_pair's_order": {"agree": 1, "disagree": 0}, "mean_difference": -0.05, "mean_absolute_difference_as_percent_of_the_mean_size": 3.5, "mean_absolute_difference_in_changes_between_members_as_percent_of_their_mean_size": 14.3}, "RPBE against r²SCAN+rVV10": {"on_each_member's_sign": {"agree": 2, "disagree": 0}, "on_each_pair's_order": {"agree": 1, "disagree": 0}, "mean_difference": -0.575, "mean_absolute_difference_as_percent_of_the_mean_size": 40.2, "mean_absolute_difference_in_changes_between_members_as_percent_of_their_mean_size": 11.9}}}, {"quantity": "the adsorption energy, in eV", "methods_and_checks": ["Plane-wave PAW DFT on slabs in the DFT code, with no zero-point terms. A learned potential proposed the structures, r²SCAN+rVV10 converged them, and any other method is a single point on those. This sort of step missed our check against measurements. Against 4 measured apparent activation energies, of silanes with silica's OH and of water with Al–CH₃, with zero-point terms added, r²SCAN+rVV10 was off by 0.27 eV on average (31% of their mean size), and too low in 2. On the same structures the error was 0.26 eV (30%) in HSE06-D3(BJ), 0.28 eV (33%) in rev-vdW-DF2, 0.48 eV (56%) in RPBE. Of 5 differences over 0.3 eV between those cases, r²SCAN+rVV10 had the right sign in 3, and was off by 0.45 eV (55%) on average. One reference was measured in supercritical CO₂, and one is our slope through two measured rates. No barrier of a metal precursor, or on a nitride, was checked. As a rough test of energies, one molecule's ligand exchanges in r²SCAN+rVV10 released this share of a whole cycle's measured heat, which includes the film's condensation: 72% for Al₂O₃. RPBE has no dispersion term, so can put a state that dispersion binds, as it does a large adsorbed molecule, far too high. The methods' agreement is therefore also counted without it."], "members": [{"member": "SiH₂Cl₂", "note": "Its own record lists a doubt. It counts from a metastable form of the surface, which other members may not. Its largest rise ends at a product far above its lowest. In such a lowest product the bridging N usually keeps both its H atoms, and the graft can gain a further bond to the surface, which the value includes.", "r²SCAN+rVV10": -1.79, "HSE06-D3(BJ)": -1.9, "rev-vdW-DF2": -1.65, "RPBE": -0.83, "ωB97M-V": -1.82}, {"member": "Si₂Cl₆", "note": "Its own record lists a doubt. It counts from a metastable form of the surface, which other members may not. Its largest rise ends at a product far above its lowest. In such a lowest product the bridging N usually keeps both its H atoms, and the graft can gain a further bond to the surface, which the value includes.", "r²SCAN+rVV10": -1.8, "HSE06-D3(BJ)": -1.98, "rev-vdW-DF2": -1.59, "RPBE": -0.07, "ωB97M-V": -1.93}], "agreement": {"margin": 0.03, "all methods but RPBE": {"on_each_member's_sign": {"agree": 2, "disagree": 0}, "on_each_pair's_order": {"agree": 0, "disagree": 1}}, "all methods": {"on_each_member's_sign": {"agree": 2, "disagree": 0}, "on_each_pair's_order": {"agree": 0, "disagree": 1}}, "HSE06-D3(BJ) against r²SCAN+rVV10": {"on_each_member's_sign": {"agree": 2, "disagree": 0}, "on_each_pair's_order": {"agree": 0, "disagree": 0, "too_close_to_tell": 1}, "mean_difference": -0.145, "mean_absolute_difference_as_percent_of_the_mean_size": 8.1, "mean_absolute_difference_in_changes_between_members_as_percent_of_their_mean_size": null}, "rev-vdW-DF2 against r²SCAN+rVV10": {"on_each_member's_sign": {"agree": 2, "disagree": 0}, "on_each_pair's_order": {"agree": 0, "disagree": 0, "too_close_to_tell": 1}, "mean_difference": 0.175, "mean_absolute_difference_as_percent_of_the_mean_size": 9.7, "mean_absolute_difference_in_changes_between_members_as_percent_of_their_mean_size": null}, "ωB97M-V against r²SCAN+rVV10": {"on_each_member's_sign": {"agree": 2, "disagree": 0}, "on_each_pair's_order": {"agree": 0, "disagree": 0, "too_close_to_tell": 1}, "mean_difference": -0.08, "mean_absolute_difference_as_percent_of_the_mean_size": 4.5, "mean_absolute_difference_in_changes_between_members_as_percent_of_their_mean_size": null}, "RPBE against r²SCAN+rVV10": {"on_each_member's_sign": {"agree": 2, "disagree": 0}, "on_each_pair's_order": {"agree": 0, "disagree": 0, "too_close_to_tell": 1}, "mean_difference": 1.34, "mean_absolute_difference_as_percent_of_the_mean_size": 74.9, "mean_absolute_difference_in_changes_between_members_as_percent_of_their_mean_size": null}}}, {"quantity": "the reaction energy, in eV", "methods_and_checks": ["Plane-wave PAW DFT on slabs in the DFT code, with no zero-point terms. A learned potential proposed the structures, r²SCAN+rVV10 converged them, and any other method is a single point on those. This sort of step missed our check against measurements. Against 4 measured apparent activation energies, of silanes with silica's OH and of water with Al–CH₃, with zero-point terms added, r²SCAN+rVV10 was off by 0.27 eV on average (31% of their mean size), and too low in 2. On the same structures the error was 0.26 eV (30%) in HSE06-D3(BJ), 0.28 eV (33%) in rev-vdW-DF2, 0.48 eV (56%) in RPBE. Of 5 differences over 0.3 eV between those cases, r²SCAN+rVV10 had the right sign in 3, and was off by 0.45 eV (55%) on average. One reference was measured in supercritical CO₂, and one is our slope through two measured rates. No barrier of a metal precursor, or on a nitride, was checked. As a rough test of energies, one molecule's ligand exchanges in r²SCAN+rVV10 released this share of a whole cycle's measured heat, which includes the film's condensation: 72% for Al₂O₃. RPBE has no dispersion term, so can put a state that dispersion binds, as it does a large adsorbed molecule, far too high. The methods' agreement is therefore also counted without it."], "members": [{"member": "SiH₂Cl₂", "note": "Its own record lists a doubt. It counts from a metastable form of the surface, which other members may not. Its largest rise ends at a product far above its lowest. In such a lowest product the bridging N usually keeps both its H atoms, and the graft can gain a further bond to the surface, which the value includes.", "r²SCAN+rVV10": -0.79, "HSE06-D3(BJ)": -0.88, "rev-vdW-DF2": -0.74, "RPBE": -0.37, "ωB97M-V": -0.86}, {"member": "Si₂Cl₆", "note": "Its own record lists a doubt. It counts from a metastable form of the surface, which other members may not. Its largest rise ends at a product far above its lowest. In such a lowest product the bridging N usually keeps both its H atoms, and the graft can gain a further bond to the surface, which the value includes.", "r²SCAN+rVV10": -1.29, "HSE06-D3(BJ)": -1.47, "rev-vdW-DF2": -1.21, "RPBE": -0.33, "ωB97M-V": -1.43}], "agreement": {"margin": 0.03, "all methods but RPBE": {"on_each_member's_sign": {"agree": 2, "disagree": 0}, "on_each_pair's_order": {"agree": 1, "disagree": 0}}, "all methods": {"on_each_member's_sign": {"agree": 2, "disagree": 0}, "on_each_pair's_order": {"agree": 0, "disagree": 1}}, "HSE06-D3(BJ) against r²SCAN+rVV10": {"on_each_member's_sign": {"agree": 2, "disagree": 0}, "on_each_pair's_order": {"agree": 1, "disagree": 0}, "mean_difference": -0.135, "mean_absolute_difference_as_percent_of_the_mean_size": 13.0, "mean_absolute_difference_in_changes_between_members_as_percent_of_their_mean_size": 18.0}, "rev-vdW-DF2 against r²SCAN+rVV10": {"on_each_member's_sign": {"agree": 2, "disagree": 0}, "on_each_pair's_order": {"agree": 1, "disagree": 0}, "mean_difference": 0.065, "mean_absolute_difference_as_percent_of_the_mean_size": 6.3, "mean_absolute_difference_in_changes_between_members_as_percent_of_their_mean_size": 6.0}, "ωB97M-V against r²SCAN+rVV10": {"on_each_member's_sign": {"agree": 2, "disagree": 0}, "on_each_pair's_order": {"agree": 1, "disagree": 0}, "mean_difference": -0.105, "mean_absolute_difference_as_percent_of_the_mean_size": 10.1, "mean_absolute_difference_in_changes_between_members_as_percent_of_their_mean_size": 14.0}, "RPBE against r²SCAN+rVV10": {"on_each_member's_sign": {"agree": 2, "disagree": 0}, "on_each_pair's_order": {"agree": 0, "disagree": 1}, "mean_difference": 0.69, "mean_absolute_difference_as_percent_of_the_mean_size": 66.3, "mean_absolute_difference_in_changes_between_members_as_percent_of_their_mean_size": 108.0}}}]}